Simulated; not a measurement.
{"material": "amorphous SiO₂/largely crystalline HfO₂ with an oxide layer of 50% Be and 50% Nb", "family": "dipole layers between amorphous silica and largely crystalline hafnia", "design": {"dopant": "Nb", "codopant": "Be", "share": 50}, "added_cations_1e14_per_cm2": {"Be": 3.63, "Nb": 3.63}, "method": "Learned potentials made this structure. NEP89 quenched the two films, and PET-MAD relaxed them, and then, with every mass set to 25 u, melted the middle of the stack at 5000 K, held it at 3200 K for 4.5 ps, cooled it to 1400 K in 9 ps and then to 100 K, and relaxed it. r²SCAN at 500 eV (PAW, Γ point, dipole correction) then relaxed it for up to 12 steps, towards 0.12 eV/Å. Atoms tagged 0 stayed where the potentials put them, and those tagged 2 moved as one body. The undoped stacks' and crystalline oxides' values were calculated beforehand in the DFT code, with the same PAW files. A threshold shift is the vacuum step of a blank, which is the same stack with a layer of HfO₂, less this stack's.", "check_against_measurements": "This method missed its check: for six elements, differences between mean shifts were 0.32 V off, where 0.25 was allowed and predicting no change gives 0.44. That supports a large change's direction, and not its size. The other quantities are unchecked. No measured shift was compared for Be. No measured shift was compared for Nb.", "limits": "There is no silicon channel, gate metal or fixed charge, and the layer was put at the interface by hand. The potentials have no explicit long-range electrostatics. PET-MAD's energies favour large dipoles more than r²SCAN's do, so it probably exaggerates differences between layers. The slab's free faces can set its gap. The melt's height is fixed by an assumed volume for each oxide, which the added thickness mostly repeats.", "note": "This is one small glass. Its step scatters from glass to glass by 0.6 to 1.2 V, depending on the layer, so only the mean of many is a prediction. A state's shares are as the DFT code divides it among the atoms, and another division would give other shares.", "zero_of_the_shifts": "The blank only adds HfO₂ to HfO₂, which should shift nothing, yet its vacuum step lies 0.26 ± 0.05 V from that of the stack with no layer, for an unknown cause. So the zero of these shifts is unsure by about that much, and those from the blank were mostly more negative than the measured ones. This layer's mean shift is negative from the blank and positive from the stack with no layer, so the calculation doesn't show which way it moves a threshold.", "threshold_shift_of_all_cells_V": {"mean": -0.103, "standard_error": 0.074, "cells": 126, "mean_from_the_stack_with_no_layer": 0.166}, "r2SCAN": {"vacuum_step_hafnia_less_silica_eV": -1.796, "slab_gap_eV": 3.429, "highest_filled_state_shares": {"Si": 0.0, "O": 0.95, "Hf": 0.03, "Nb": 0.01, "Be": 0.01}, "lowest_empty_state_shares": {"Si": 0.0, "O": 0.34, "Hf": 0.04, "Nb": 0.6, "Be": 0.01}, "threshold_shift_V": 0.001, "largest_force_left_eV_per_angstrom": 0.111, "dopants": {"Be": {"effective_coordination_number": 3.08, "oxygen_bond_angstrom": 1.592, "share_of_its_oxygens_on_Si": 0.15, "share_of_its_oxygens_on_Hf": 0.54}, "Nb": {"effective_coordination_number": 4.38, "oxygen_bond_angstrom": 1.914, "share_of_its_oxygens_on_Si": 0.22, "share_of_its_oxygens_on_Hf": 0.5}}, "Si_O_Si_bridges": 42, "oxygens_on_one_Si": 12, "O_O_bonds": 0}, "structure_from_the_learned_potentials": {"cell_angstrom": [10.5, 10.5, 29.0], "elements": "Si O O Si O O Si O O O O O O O O O O O Si Si O Si O O O O Si Si O O Si O O Si Si O Si O Si Si O O O O Si Si O O O O O O O Si Si O O O Si Si Si O O Si O O O Si O O O Si O O O O Hf O O O O Hf O O O O Hf O O O O O O Hf O Hf O O Hf O O O O Hf Hf Hf Hf Hf O Hf Hf Hf Hf O Hf Hf Hf O Hf O O O O Hf O Hf O O O O O O O O O O Hf O O Hf O Hf O O Nb O O O Be Be Nb O O O O Be O Be Nb O Nb O O O O O", "tags": "0010011010001101100100001001101110110010011110000110110111001001011101011112112111121122221212222122122211212111212211221112211122121222112221121111111111111111111111", "positions_angstrom": [[9.808, 4.388, 6.207], [6.827, 3.411, 8.001], [9.797, 6.872, 12.414], [0.954, 9.727, 6.654], [6.502, 7.398, 5.658], [4.889, 6.684, 10.075], [2.969, 4.489, 9.361], [2.878, 5.903, 8.563], [8.685, 7.51, 9.999], [0.759, 0.532, 5.669], [5.803, 4.938, 6.21], [9.678, 7.114, 7.662], [5.234, 5.598, 12.466], [3.512, 1.835, 11.667], [9.866, 4.404, 7.822], [3.08, 8.371, 9.411], [7.077, 0.965, 14.266], [4.779, 7.23, 7.495], [6.358, 0.833, 6.642], [0.704, 5.132, 16.376], [8.28, 4.0, 5.813], [10.03, 7.358, 6.099], [0.396, 3.266, 5.714], [7.738, 0.859, 7.541], [6.399, 4.387, 10.442], [0.888, 8.255, 5.973], [6.811, 3.658, 6.404], [10.031, 6.989, 10.81], [2.492, 9.871, 11.468], [4.859, 0.7, 7.358], [10.486, 4.208, 9.3], [3.109, 7.317, 11.864], [5.783, 2.933, 12.55], [3.263, 0.778, 7.793], [5.83, 3.378, 9.288], [3.238, 4.833, 10.938], [3.914, 7.117, 8.839], [10.159, 9.804, 7.676], [5.136, 1.757, 11.584], [6.037, 6.415, 6.854], [4.265, 3.652, 8.82], [9.172, 1.448, 12.189], [5.752, 1.95, 10.091], [1.554, 3.747, 9.189], [4.125, 6.123, 11.409], [0.844, 1.93, 6.519], [7.196, 6.24, 8.012], [6.655, 10.052, 5.661], [10.175, 5.834, 5.532], [0.973, 1.399, 10.891], [10.439, 5.58, 10.148], [2.39, 1.992, 7.082], [0.78, 8.023, 10.647], [2.479, 0.874, 10.854], [7.415, 8.677, 6.056], [5.526, 0.299, 12.177], [9.657, 3.122, 10.161], [3.115, 0.866, 9.376], [9.21, 0.554, 8.188], [8.287, 7.394, 8.43], [9.874, 1.638, 10.776], [6.299, 2.237, 5.798], [8.869, 8.301, 5.411], [2.338, 8.382, 10.874], [10.222, 1.77, 7.719], [7.693, 4.656, 12.862], [5.452, 10.195, 16.11], [6.331, 4.432, 12.073], [7.6, 8.695, 7.698], [9.155, 0.556, 9.787], [2.43, 9.941, 7.322], [6.238, 9.475, 17.34], [6.762, 3.579, 15.392], [9.566, 2.822, 19.811], [6.149, 2.738, 19.418], [6.212, 9.068, 23.578], [3.552, 5.528, 17.78], [4.32, 3.618, 18.033], [2.713, 9.07, 23.579], [5.973, 0.27, 20.013], [0.232, 3.679, 17.034], [9.78, 9.779, 17.839], [9.822, 8.279, 16.195], [4.458, 6.665, 21.575], [9.921, 5.474, 20.003], [3.222, 10.284, 19.828], [4.456, 2.667, 23.151], [9.71, 6.629, 23.536], [0.96, 9.389, 21.766], [2.71, 3.816, 23.589], [9.466, 2.737, 14.733], [6.207, 1.374, 23.522], [8.097, 6.77, 14.856], [2.71, 0.004, 22.046], [0.952, 1.419, 21.566], [6.212, 0.005, 22.049], [4.456, 1.414, 21.566], [2.308, 9.929, 16.246], [9.711, 0.009, 22.052], [9.712, 9.072, 23.584], [0.748, 0.916, 17.835], [4.461, 9.387, 21.76], [7.96, 1.418, 21.57], [4.462, 7.921, 23.156], [8.442, 4.508, 14.698], [7.716, 1.419, 19.39], [0.957, 2.667, 23.156], [9.167, 4.315, 18.521], [6.205, 3.816, 23.579], [0.677, 6.908, 19.457], [6.357, 4.049, 17.579], [9.117, 0.691, 13.985], [7.963, 7.921, 23.157], [8.317, 5.029, 16.702], [6.208, 5.256, 22.055], [2.709, 5.256, 22.062], [0.715, 1.829, 19.596], [0.72, 0.598, 14.369], [0.961, 7.923, 23.161], [9.708, 1.376, 23.527], [6.895, 8.152, 16.595], [5.059, 9.081, 18.433], [0.057, 6.04, 17.619], [9.71, 5.259, 22.063], [7.963, 6.667, 21.574], [0.332, 1.841, 16.01], [9.625, 0.237, 19.764], [2.384, 5.855, 19.484], [7.961, 4.141, 21.769], [7.964, 9.39, 21.764], [2.294, 2.343, 15.772], [2.71, 6.628, 23.532], [7.402, 5.105, 18.95], [2.706, 1.374, 23.517], [0.959, 4.142, 21.774], [6.213, 6.625, 23.527], [8.563, 7.019, 17.062], [9.206, 7.976, 18.706], [4.455, 4.138, 21.764], [7.958, 2.67, 23.156], [9.707, 3.818, 23.588], [4.26, 2.0, 19.415], [2.455, 2.706, 19.735], [0.956, 6.67, 21.578], [3.574, 1.078, 15.846], [3.515, 10.302, 14.227], [1.138, 8.474, 14.117], [8.996, 9.205, 13.685], [4.794, 9.754, 19.841], [6.916, 7.745, 15.01], [2.864, 9.341, 17.962], [9.382, 0.42, 16.175], [7.537, 10.252, 18.011], [1.131, 8.862, 18.68], [3.853, 0.895, 17.732], [1.781, 9.872, 14.527], [5.387, 5.761, 17.166], [6.311, 2.367, 14.567], [9.985, 7.727, 14.147], [10.407, 5.545, 15.02], [5.482, 10.256, 14.004], [6.075, 8.547, 14.018], [4.87, 1.87, 14.811], [8.049, 2.65, 17.825], [3.163, 7.619, 17.581], [2.283, 5.251, 16.303]]}, "structure_after_r2SCAN": {"cell_angstrom": [10.5, 10.5, 29.0], "elements": "Si O O Si O O Si O O O O O O O O O O O Si Si O Si O O O O Si Si O O Si O O Si Si O Si O Si Si O O O O Si Si O O O O O O O Si Si O O O Si Si Si O O Si O O O Si O O O Si O O O O Hf O O O O Hf O O O O Hf O O O O O O Hf O Hf O O Hf O O O O Hf Hf Hf Hf Hf O Hf Hf Hf Hf O Hf Hf Hf O Hf O O O O Hf O Hf O O O O O O O O O O Hf O O Hf O Hf O O Nb O O O Be Be Nb O O O O Be O Be Nb O Nb O O O O O", "tags": "0010011010001101100100001001101110110010011110000110110111001001011101011112112111121122221212222122122211212111212211221112211122121222112221121111111111111111111111", "positions_angstrom": [[9.808, 4.388, 6.207], [6.827, 3.411, 8.001], [9.734, 6.898, 12.424], [0.954, 9.727, 6.654], [6.502, 7.398, 5.658], [4.872, 6.686, 10.086], [2.962, 4.488, 9.355], [2.878, 5.903, 8.563], [8.673, 7.51, 9.999], [0.759, 0.532, 5.669], [5.803, 4.938, 6.21], [9.678, 7.114, 7.662], [5.194, 5.584, 12.467], [3.493, 1.857, 11.641], [9.866, 4.404, 7.822], [3.064, 8.365, 9.406], [6.941, 1.006, 14.225], [4.779, 7.23, 7.495], [6.358, 0.833, 6.642], [0.582, 5.174, 16.336], [8.28, 4.0, 5.813], [10.03, 7.358, 6.099], [0.396, 3.266, 5.714], [7.738, 0.859, 7.541], [6.363, 4.39, 10.421], [0.888, 8.255, 5.973], [6.811, 3.658, 6.404], [10.007, 6.991, 10.824], [2.464, 9.876, 11.453], [4.859, 0.7, 7.358], [10.478, 4.215, 9.305], [3.084, 7.324, 11.865], [5.77, 2.926, 12.537], [3.263, 0.778, 7.793], [5.822, 3.37, 9.275], [3.217, 4.836, 10.931], [3.914, 7.117, 8.839], [10.159, 9.804, 7.676], [5.114, 1.744, 11.557], [6.037, 6.415, 6.854], [4.265, 3.652, 8.82], [9.11, 1.455, 12.166], [5.751, 1.944, 10.077], [1.545, 3.751, 9.184], [4.093, 6.126, 11.413], [0.844, 1.93, 6.519], [7.196, 6.24, 8.012], [6.655, 10.052, 5.661], [10.175, 5.834, 5.532], [0.952, 1.41, 10.903], [10.42, 5.577, 10.171], [2.39, 1.992, 7.082], [0.759, 8.018, 10.656], [2.455, 0.881, 10.847], [7.415, 8.677, 6.056], [5.471, 0.285, 12.147], [9.644, 3.123, 10.153], [3.101, 0.866, 9.373], [9.21, 0.554, 8.188], [8.287, 7.394, 8.43], [9.853, 1.642, 10.773], [6.299, 2.237, 5.798], [8.869, 8.301, 5.411], [2.317, 8.384, 10.864], [10.222, 1.77, 7.719], [7.678, 4.673, 12.776], [5.34, 10.287, 16.08], [6.294, 4.442, 12.042], [7.6, 8.695, 7.698], [9.155, 0.548, 9.784], [2.43, 9.941, 7.322], [6.086, 9.541, 17.313], [6.657, 3.63, 15.283], [9.438, 2.858, 19.754], [6.043, 2.869, 19.34], [6.038, 9.164, 23.511], [3.457, 5.658, 17.674], [4.202, 3.76, 17.99], [2.54, 9.166, 23.513], [5.787, 0.396, 19.941], [0.135, 3.707, 16.984], [9.623, 9.782, 17.771], [9.591, 8.272, 16.224], [4.285, 6.761, 21.509], [9.774, 5.507, 19.943], [3.041, 10.375, 19.756], [4.283, 2.763, 23.085], [9.536, 6.725, 23.47], [0.787, 9.485, 21.7], [2.537, 3.911, 23.523], [9.359, 2.74, 14.692], [6.034, 1.47, 23.456], [7.928, 6.778, 14.872], [2.537, 0.1, 21.98], [0.779, 1.515, 21.5], [6.039, 0.101, 21.983], [4.283, 1.51, 21.5], [2.168, 10.036, 16.174], [9.538, 0.105, 21.986], [9.538, 9.168, 23.518], [0.594, 0.918, 17.778], [4.288, 9.483, 21.694], [7.787, 1.514, 21.504], [4.288, 8.017, 23.09], [8.375, 4.518, 14.626], [7.577, 1.486, 19.331], [0.784, 2.763, 23.09], [9.083, 4.339, 18.445], [6.032, 3.912, 23.513], [0.5, 6.973, 19.392], [6.253, 4.128, 17.442], [8.971, 0.691, 13.953], [7.79, 8.017, 23.09], [8.247, 5.002, 16.606], [6.035, 5.351, 21.989], [2.535, 5.352, 21.996], [0.58, 1.858, 19.523], [0.58, 0.596, 14.328], [0.787, 8.019, 23.095], [9.535, 1.472, 23.461], [6.712, 8.194, 16.602], [4.897, 9.18, 18.405], [-0.09, 6.068, 17.568], [9.537, 5.355, 21.996], [7.79, 6.763, 21.508], [0.212, 1.851, 15.957], [9.471, 0.287, 19.722], [2.258, 5.996, 19.35], [7.788, 4.237, 21.703], [7.791, 9.486, 21.698], [2.148, 2.411, 15.659], [2.537, 6.724, 23.466], [7.346, 5.319, 18.732], [2.533, 1.47, 23.451], [0.786, 4.238, 21.708], [6.04, 6.721, 23.461], [8.302, 6.98, 17.122], [9.081, 7.991, 18.705], [4.282, 4.234, 21.698], [7.785, 2.765, 23.09], [9.534, 3.914, 23.522], [4.133, 2.129, 19.34], [2.3, 2.776, 19.656], [0.783, 6.766, 21.512], [3.46, 1.183, 15.762], [3.448, 10.366, 14.189], [0.986, 8.47, 14.208], [8.843, 9.209, 13.691], [4.603, 9.88, 19.783], [6.741, 7.735, 15.032], [2.733, 9.421, 17.874], [9.236, 0.434, 16.116], [7.395, 10.293, 17.983], [1.014, 8.886, 18.577], [3.729, 1.024, 17.66], [1.595, 9.885, 14.565], [5.299, 5.829, 16.988], [6.179, 2.444, 14.411], [9.828, 7.733, 14.178], [10.298, 5.583, 14.971], [5.384, 10.261, 13.986], [5.915, 8.537, 14.028], [4.748, 1.989, 14.768], [7.927, 2.703, 17.764], [3.1, 7.74, 17.397], [2.16, 5.316, 16.255]]}, "run_times": ["melt and quench of 2 cells with the learned potential PET-MAD, 64 runs (166 atoms): 3,505 to 8,430 s each on 4 vCPUs (AMD EPYC).", "r²SCAN relaxation, 128 runs (166 atoms): 115 to 928 s each on 16 vCPUs (AMD EPYC, Intel Xeon).", "HSE06 single point, 4 runs (166 atoms): 408 to 660 s each on 16 vCPUs (AMD EPYC, Intel Xeon)."]}